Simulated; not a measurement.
{"title": "First ligand exchange, on GaN(10-10), with one NH₂ on each top Ga and one H on each top N: InMe₃ binds at N–H and loses Me as CH₄", "sort": "first ligand exchange", "process": "Steps of this sort occur in a precursor's half-cycle of atomic layer deposition. These molecules and this surface are one of many combinations that were calculated for comparison, and need not be a working process.", "equation": "N–H* + InMe₃ → N–InMe₂* + CH₄", "notation": "A star marks what is bound to the surface. Me is methyl.", "surface": "GaN(10-10), with one NH₂ on each top Ga and one H on each top N", "molecules": ["InMe₃, trimethylindium (TMIn)", "CH₄, methane"], "series": [{"series": "on several surfaces: InMe₃ binds at X–H and loses Me as CH₄", "what_changes": "the surface", "here": "GaN(10-10), with one NH₂ on each top Ga and one H on each top N"}, {"series": "on GaN(10-10), with one NH₂ on each top Ga and one H on each top N: MMe₃ binds at N–H and loses Me as CH₄", "what_changes": "the central atom M", "here": "In"}], "method": {"slab": "The slab was cut from the bulk crystal, with 4 bilayers and the same ending on its back. That and the lowest 2 bilayers are held. The best arrangements from annealing with the learned potential PET-MAD-S were at most 0.01 eV lower in DFT. The cell has r²SCAN+rVV10's own lattice constants. For this record DFT relaxed all but the 72 held atoms of the slab's 144 (Ga₄₈N₆₀H₃₆), in a periodic cell of 10.85 by 10.35 Å at 118° (0.99 nm²) that is 30 Å high. Any DFT that went into making the slab beforehand, as for its lattice constants, was done in our DFT code, another plane-wave PAW code.", "dft": "Plane-wave PAW DFT in VASP 6.6.1, with a cutoff of 500 eV, the Γ point alone, Gaussian smearing of 0.01 eV and a dipole correction. Each gas is one molecule in a box, at the same cutoff. The PAW datasets are VASP's C_GW_new, Ga_d, H_GW, In_d and N_GW_new, whose projectors are applied in real space on slabs. Structures were converged on r²SCAN+rVV10's own forces, to 0.03 eV/Å unless a doubt says otherwise, by our optimiser, in which a learned potential only chooses the next point. Each energy is then a single point from a fresh start, with its total moment held at a whole number. Where a closed shell on a slab had orbitals that polarise easily, or a narrow gap, a start with opposed moments was tried too, and a triplet if that won, if the gap was narrow or, in r²SCAN+rVV10, if one atom had filled and empty levels close together. A molecule with a small gap was tried at other total moments. Other methods began from r²SCAN+rVV10's moments, and on a slab kept an open shell's total. The lowest state is given, and that search can miss a lower one. The values in HSE06-D3(BJ), rev-vdW-DF2 and RPBE are such single points on r²SCAN+rVV10's structures, and not those methods' own minima or saddles. RPBE has no dispersion term, so can put a state that dispersion binds, as it does a large adsorbed molecule, far too high. Short launches in RPBE start each run, seed its spins, and print the charges of r²SCAN+rVV10's orbitals, which they then hold still. Their energies and forces, of which VASP can warn, aren't used.", "search": "Paths were searched with the potential PET-MAD (PET-MAD-S 1.6, learned from r²SCAN without spin), with D3(BJ) added. From 28 choices of reacting atoms it relaxed 270 poses with the bonds half made, tried to climb from 35 of them to saddles, and drove the bonds from 20 other starts, and found 40 paths, repeats included. The choices were of these sorts: at an NH₂ bonded to one Ga, with that group's own hydrogen; at an NH bonded to three Ga, with that group's own hydrogen; at an NH₂ bonded to one Ga, with the proton of a neighbour, an NH₂ bonded to one Ga; at an NH bonded to three Ga, with the proton of a neighbour, an NH₂ bonded to one Ga; at an NH₂ bonded to one Ga, with the proton of a neighbour, an NH bonded to three Ga; at an NH bonded to three Ga, with that group's own hydrogen, from a start that also touches an NH₂ bonded to one Ga; at an NH₂ bonded to one Ga, with that group's own hydrogen, from a start that also touches an NH bonded to three Ga; at an NH₂ bonded to one Ga, with that group's own hydrogen, from a start that also touches an NH₂ bonded to one Ga; and 1 more. A second learned potential made 175 further searches for saddles and relaxed 200 poses of the adsorbed gas. The path that is given began as the second potential's proposal. 7 of the lowest paths were then tried in DFT. The record gives one that runs downhill from the gas if there is one, and otherwise the lowest, preferring those without side reactions. Each saddle has a negative curvature in DFT, and was followed down on both sides. A lower path, or another reaction altogether, may exist. Any barrier between the gas and the path's start wasn't searched for in DFT.", "zero_point_terms": "They are harmonic, from the vibrations of 15 atoms at and around the reacting bonds, with all the others held. Each is for r²SCAN+rVV10's own states, and needn't suit a method whose value is between others. None is given for a value whose free molecule isn't wholly among those atoms. DFT's are from central differences of 0.03 Å, which soften the turning of an X–H, so that a free H₂'s or HF's reads up to about 200i cm⁻¹. "}, "known_errors": ["This sort of step missed our check against measurements. Against 4 measured apparent activation energies, of silanes with silica's OH and of water with Al–CH₃, with zero-point terms added, r²SCAN+rVV10 was off by 0.27 eV on average (31% of their mean size), and too low in 2. On the same structures the error was 0.26 eV (30%) in HSE06-D3(BJ), 0.28 eV (33%) in rev-vdW-DF2, 0.48 eV (56%) in RPBE. Of 5 differences over 0.3 eV between those cases, r²SCAN+rVV10 had the right sign in 3, and was off by 0.45 eV (55%) on average. One reference was measured in supercritical CO₂, and one is our slope through two measured rates. No barrier of a metal precursor, or on a nitride, was checked. As a rough test of energies, one molecule's ligand exchanges in r²SCAN+rVV10 released this share of a whole cycle's measured heat, which includes the film's condensation: 72% for Al₂O₃. These checks, and any counts of repeated searches, are from calculations in our DFT code, another code. On our DFT code's structures for 81 cases, VASP's barriers and energies differed from that code's by a mean 0.016 eV in r²SCAN+rVV10 (1.4% of their mean size), by 0.009 eV or less in HSE06-D3(BJ) and RPBE (under 1%), and by 0.031 eV in rev-vdW-DF2 (3%). In the 38 quickest of 64 cases that were repeated whole, r²SCAN+rVV10's values differed by a median 0.013 eV (1%). But three of those searches ended with another path or site, and had values up to fourfold, or 1.5 eV, apart.", "In 97 random steps of this kind, searched with one potential, a second search with twice the tries found a path more than 0.1 eV lower, or one with no barrier, in 16, where barriers averaged 0.9 eV. Three slower ones hadn't ended, and neither search can find a mechanism that wasn't among its routes.", "In our DFT code, a finer k-mesh moved barriers and reaction energies by under 0.01 eV on average (under 1%), and by 0.17 eV at most.", "Energies are electronic ones, extrapolated to no smearing, with no zero-point, thermal or entropy terms and no spin–orbit coupling. They hold for this slab and coverage, and the slab's size wasn't varied for this case."], "doubts": ["Some of these results are doubtful; see the notes after them."], "reacting_bonds": {"site_and_mechanism": "at an NH₂ bonded to one Ga, with that group's own hydrogen, from a start that also touches an NH₂ bonded to one Ga", "bonds_to_form": ["H113–C146", "In145–N112"], "bonds_to_break": ["N112–H113", "In145–C146"], "pairs_that_the_search_drew_together": ["In145–N97"]}, "outcome": "One saddle was found on the path.", "values": [{"quantity": "barrier", "definition": "The energy of the saddle less that of the path's start.", "eV": null}, {"quantity": "saddle's energy from the gas", "definition": "The energy of the saddle less that of the reactants apart. It's negative where the saddle lies below the gas's level.", "eV": null}, {"quantity": "reverse barrier", "definition": "The energy of the saddle less that of the path's end.", "eV": null}, {"quantity": "largest rise", "definition": "Each method's own largest rise from one state to a later one, between the reactants and the products, among the states that it calculated. In r²SCAN+rVV10 it's from the path's start to the saddle.", "eV": null}, {"quantity": "adsorption energy", "definition": "The energy of the path's start less that of the reactants apart. It's negative where the gas binds, before it reacts. Only places near the reacting sites were searched.", "eV": {"r²SCAN+rVV10": -1.14, "HSE06-D3(BJ)": -1.2, "rev-vdW-DF2": -0.9, "RPBE": 0.16}, "agreement": "The slab's 3 methods with dispersion agree on the sign, and span 0.30 eV, or 26% of r²SCAN+rVV10's value. RPBE, without dispersion, has the opposite sign to r²SCAN+rVV10."}, {"quantity": "reaction energy", "definition": "The energy of the products apart less that of the reactants apart. It's negative where the step releases energy. The surface after was relaxed from this path's end, and may not be in its lowest form.", "eV": {"r²SCAN+rVV10": -1.12, "HSE06-D3(BJ)": -1.18, "rev-vdW-DF2": -0.96, "RPBE": -0.4}, "agreement": "The slab's 3 methods with dispersion agree on the sign, and span 0.22 eV, or 20% of r²SCAN+rVV10's value. RPBE, without dispersion, has the same sign as r²SCAN+rVV10."}, {"quantity": "reaction energy to the lowest product found", "definition": "The same equation's energy, to the lowest product of a separate search over sites and conformers, which a learned potential proposed and DFT relaxed. No path to that product was calculated. This case's series take this value. Its route or site, before it relaxed: at an NH bonded to three Ga, with the proton of a neighbour, an NH₂ bonded to one Ga. In it N93 is bonded to Ga76, Ga78, Ga87 and In145; N106 is bonded to H107, H117, Ga88 and In145; H117 is bonded to N106; In145 is bonded to C146, C154, N93, N106 and N103.", "eV": {"r²SCAN+rVV10": -1.95, "HSE06-D3(BJ)": -1.95, "rev-vdW-DF2": -1.65, "RPBE": -0.66}, "agreement": "The slab's 3 methods with dispersion agree on the sign, and span 0.30 eV, or 15% of r²SCAN+rVV10's value. RPBE, without dispersion, has the same sign as r²SCAN+rVV10."}, {"quantity": "reaction energy before anything leaves", "definition": "The energy of the path's end less that of the reactants apart.", "eV": {"r²SCAN+rVV10": -1.38, "HSE06-D3(BJ)": -1.43, "rev-vdW-DF2": -1.15, "RPBE": -0.22}, "agreement": "The slab's 3 methods with dispersion agree on the sign, and span 0.28 eV, or 20% of r²SCAN+rVV10's value. RPBE, without dispersion, has the same sign as r²SCAN+rVV10."}, {"quantity": "desorption energy of what leaves", "definition": "The energy of the products apart less that of the path's end. It includes the surface's relaxation afterwards, and no barrier to it was searched for.", "eV": {"r²SCAN+rVV10": 0.25, "HSE06-D3(BJ)": 0.24, "rev-vdW-DF2": 0.19, "RPBE": -0.18}, "agreement": "The slab's 3 methods with dispersion agree on the sign, and span 0.06 eV, or 24% of r²SCAN+rVV10's value. RPBE, without dispersion, has the opposite sign to r²SCAN+rVV10.", "zero_point_term_to_add_eV": {"r²SCAN+rVV10": -0.03}}], "notes": ["No rate is given, since the barrier or the vibrations that were calculated don't support one.", "HSE06-D3(BJ)'s exact exchange is on VASP's coarser grid (PRECFOCK = Fast). "], "states": {"about": "All of these are r²SCAN+rVV10's, unless a key names another method. An atom's number is its place in the cell, and a bonded neighbour is any atom within about 1.3 times the sum of the covalent radii, which at a saddle can be a mere contact. Energies count from the surface before the step, with any arriving gas far away. An imaginary wavenumber is from DFT's curvature along a direction that the optimiser's model gave, so its size is roughly a lower limit. Stiff vibrations are the harmonic ones above 1300 cm⁻¹, of the atoms around the reacting bonds alone. A slab's gap and edges are those of the whole thin slab at its k-points, surface states and underside included, so they aren't the material's own. Where a molecule has no bound empty level, its LUMO is a state of its box. The dipole is the whole cell's, and is positive where its positive end is on top. Bader's charges are from VASP's smooth valence density, in basins that critic2 found, and in tests lay up to 0.23 e from those of our DFT code (about 6% of Si's, and 10% of H's). ", "in_order": [{"state": "the surface before the step", "is": "a minimum", "lengths_Å": {"N112–H113": 1.02}, "stiff_vibrations_per_cm": [1561, 1585, 3396, 3405, 3513, 3518], "bonded_neighbours_Å": {"N97": "H98 1.02, H99 1.02, Ga85 1.89", "N112": "H113 1.02, H114 1.02, Ga90 1.89", "H113": "N112 1.02"}, "bader_charges_e": {"N97": -1.42, "H113": 0.4}, "gap_eV": {"r²SCAN+rVV10": 2.56, "HSE06-D3(BJ)": 3.57}, "band_edges_from_the_vacuum_eV": {"r²SCAN+rVV10": {"highest_filled": -5.08, "lowest_empty": -2.52}, "HSE06-D3(BJ)": {"highest_filled": -5.72, "lowest_empty": -2.15}}, "dipole_e_Å": 0.31}, {"state": "the arriving gas", "is": "a molecule of InC₃H₉", "lengths_Å": {"In145–C146": 2.17}, "stiff_vibrations_per_cm": [1442, 1448, 3023, 3103, 3124], "bonded_neighbours_Å": {"In145": "C146 2.17, C150 2.17, C154 2.17", "C146": "H149 1.09, H148 1.09, H147 1.09, In145 2.17"}, "bader_charges_e": {"In145": 1.19, "C146": -0.32}, "homo_lumo_gap_eV": {"r²SCAN+rVV10": 4.72, "HSE06-D3(BJ)": 5.37}}, {"state": "the path's start", "is": "a minimum", "energy_eV": -1.14, "lengths_Å": {"H113–C146": 3.55, "In145–N112": 2.36, "N112–H113": 1.02, "In145–C146": 2.19, "In145–N97": 3.95}, "bonded_neighbours_Å": {"N97": "H99 1.02, H98 1.02, Ga85 1.89", "N112": "H113 1.02, H114 1.02, Ga90 1.93, In145 2.36", "H113": "N112 1.02", "In145": "C154 2.18, C146 2.19, C150 2.21, N112 2.36", "C146": "H148 1.09, H147 1.09, H149 1.09, In145 2.19"}, "bader_charges_e": {"N97": -1.42, "N112": -1.42, "H113": 0.44, "In145": 1.26, "C146": -0.34, "sum over the atoms from the gas": -0.09}, "gap_eV": {"r²SCAN+rVV10": 2.57, "HSE06-D3(BJ)": 3.5}, "dipole_e_Å": -0.12}, {"state": "the saddle", "is": "a saddle", "lengths_Å": {"H113–C146": 1.55, "In145–N112": 2.28, "N112–H113": 1.21, "In145–C146": 2.65, "In145–N97": 2.44}, "angles_deg": {"N112–H113–C146": 167, "In145–C146–H113": 55, "H113–N112–In145": 70, "C146–In145–N112": 67}, "imaginary_wavenumber_per_cm": 1047, "bonded_neighbours_Å": {"N97": "H99 1.02, H98 1.03, Ga85 1.92, In145 2.44", "N112": "H114 1.02, H113 1.21, Ga90 1.88, In145 2.28", "H113": "N112 1.21, In145 2.18", "In145": "C150 2.16, C154 2.16, C146 2.65, H113 2.18, N112 2.28, N97 2.44", "C146": "H149 1.10, H148 1.10, H147 1.10, In145 2.65"}, "bader_charges_e": {"N112": -1.45, "H113": 0.41, "In145": 1.4, "C146": -0.37}, "gap_eV": {"r²SCAN+rVV10": 1.37, "HSE06-D3(BJ)": 2.19}, "dipole_e_Å": -0.17}, {"state": "the path's end", "is": "a minimum", "energy_eV": -1.38, "lengths_Å": {"H113–C146": 1.09, "In145–N112": 2.13, "N112–H113": 3.33, "In145–C146": 4.1, "In145–N97": 2.3}, "bonded_neighbours_Å": {"N97": "H99 1.02, H98 1.03, Ga85 1.93, In145 2.30", "N112": "H114 1.02, Ga90 1.85, In145 2.13", "H113": "C146 1.09", "In145": "N112 2.13, N97 2.30, C150 2.18, C154 2.18", "C146": "H149 1.09, H147 1.09, H113 1.09, H148 1.09"}, "bader_charges_e": {"N97": -1.39, "N112": -1.5, "H113": 0.02, "In145": 1.36, "C146": -0.04}, "gap_eV": {"r²SCAN+rVV10": 2.06, "HSE06-D3(BJ)": 2.99}, "dipole_e_Å": 0.03}, {"state": "the surface after the step", "is": "a minimum", "lengths_Å": {"In145–N112": 2.13, "In145–N97": 2.3}, "stiff_vibrations_per_cm": [1582, 3283, 3462, 3479], "bonded_neighbours_Å": {"N97": "H99 1.02, H98 1.03, Ga85 1.93, In145 2.30", "N112": "H114 1.02, Ga90 1.85, In145 2.13", "In145": "N112 2.13, N97 2.30, C150 2.17, C154 2.18"}, "bader_charges_e": {"N97": -1.39, "N112": -1.5, "In145": 1.36}, "gap_eV": {"r²SCAN+rVV10": 2.03, "HSE06-D3(BJ)": 2.96}, "band_edges_from_the_vacuum_eV": {"r²SCAN+rVV10": {"highest_filled": -5.13, "lowest_empty": -3.1}, "HSE06-D3(BJ)": {"highest_filled": -5.71, "lowest_empty": -2.75}}, "dipole_e_Å": 0.0}, {"state": "the leaving gas", "is": "a molecule of CH₄", "lengths_Å": {"H113–C146": 1.09}, "bonded_neighbours_Å": {"H113": "C146 1.09", "C146": "H148 1.09, H113 1.09, H149 1.09, H147 1.09"}, "bader_charges_e": {"H113": -0.08, "C146": 0.18}, "homo_lumo_gap_eV": {"r²SCAN+rVV10": 9.68, "HSE06-D3(BJ)": 10.15}}]}, "structures": {"about": "Positions in Å of the reacting groups and the atoms that hold them, with the vacuum along +z. The slab is periodic in its plane, so two bonded atoms may be printed a cell apart. The minima and saddles are r²SCAN+rVV10's.", "the path's start": "Ga85 -2.27 7.54 17.60; Ga90 -5.09 6.05 17.59; N97 -1.94 6.83 19.32; H98 -1.00 7.09 19.61; H99 -2.57 7.18 20.04; N112 -4.77 5.52 19.41; H113 -5.22 4.62 19.59; H114 -3.76 5.40 19.55; In145 -5.30 6.69 21.38; C146 -7.49 6.78 21.26; H147 -7.83 7.71 21.73; H148 -8.00 5.95 21.74; H149 -7.80 6.82 20.21; C150 -4.42 8.66 20.95; H151 -4.56 8.84 19.88; H152 -3.36 8.78 21.20; H153 -4.99 9.42 21.49; C154 -4.25 5.31 22.70; H155 -3.18 5.33 22.51; H156 -4.41 5.57 23.75; H157 -4.62 4.29 22.56", "the saddle": "Ga85 -2.29 7.53 17.59; Ga90 -5.10 6.04 17.62; N97 -2.07 6.99 19.42; H98 -1.17 7.37 19.75; H99 -2.00 5.98 19.48; N112 -4.89 5.68 19.46; H113 -5.72 6.10 20.24; H114 -4.78 4.70 19.70; In145 -3.88 6.95 21.05; C146 -6.50 6.77 21.40; H147 -6.23 7.09 22.42; H148 -7.25 5.99 21.53; H149 -6.98 7.64 20.92; C150 -4.11 9.10 20.94; H151 -4.79 9.29 20.11; H152 -3.14 9.58 20.77; H153 -4.57 9.51 21.84; C154 -2.98 5.51 22.39; H155 -2.11 5.92 22.90; H156 -3.70 5.17 23.14; H157 -2.65 4.64 21.81", "the path's end": "Ga85 -2.31 7.56 17.58; Ga90 -5.08 6.00 17.66; N97 -2.05 7.14 19.45; H98 -1.39 7.86 19.79; H99 -1.52 6.29 19.55; N112 -4.62 5.35 19.33; H113 -7.37 6.94 20.32; H114 -5.34 4.72 19.69; In145 -3.78 6.58 20.85; C146 -7.85 6.80 21.29; H147 -7.18 6.21 21.92; H148 -8.79 6.26 21.18; H149 -8.02 7.77 21.76; C150 -4.66 8.51 21.35; H151 -5.51 8.76 20.70; H152 -3.90 9.28 21.25; H153 -5.02 8.51 22.38; C154 -2.71 5.29 22.25; H155 -1.94 5.84 22.79; H156 -3.38 4.84 22.99; H157 -2.23 4.47 21.70"}, "notes_on_the_results": {"doubts": ["Another proposed path, which might be lower, came to nothing in DFT. It reacted in another way first."]}, "run_times": ["search for the step's paths with the learned potential PET-MAD and D3(BJ) (157 atoms): 7,403 s on 16 vCPUs (Intel Xeon).", "first guesses at the step's saddles with the learned potential PET-MAD and D3(BJ) (157 atoms): 481 s on 16 vCPUs (Intel Xeon).", "searches for saddles and their ends with a learned potential, and not DFT, 3 runs (157 atoms): 30 to 278 s each on one shared H100.", "turning groups about their bonds, with no energies: 5 s on 4 vCPUs (AMD EPYC).", "relaxations with a learned potential, and not DFT, 2 runs (152 to 157 atoms): 38 to 55 s each on one shared H100.", "checks of the proposed structures with the learned potential PET-MAD and D3(BJ), 2 runs (157 atoms): 58 to 201 s each on 8 vCPUs (AMD EPYC, Intel Xeon).", "r²SCAN+rVV10 relaxation in VASP, with the learned potential PET-MAD choosing the steps, 11 runs (144 to 157 atoms): 624 to 1,532 s each on 32 vCPUs (AMD EPYC, Intel Xeon).", "r²SCAN+rVV10 single point in VASP, after a rough start in RPBE, 14 runs (144 to 157 atoms): 397 to 1,172 s each on 32 vCPUs (AMD EPYC, Intel Xeon).", "r²SCAN+rVV10 relaxation of a molecule in VASP, with the learned potential PET-MAD choosing the steps, 3 runs (5 to 13 atoms): 91 to 1,842 s each on 8 vCPUs (AMD EPYC).", "r²SCAN+rVV10 single point of a molecule in VASP, after a rough start in RPBE, 3 runs (5 to 13 atoms): 110 to 201 s each on 8 vCPUs (AMD EPYC, Intel Xeon).", "r²SCAN+rVV10 search for saddles and their ends in VASP, with the learned potential PET-MAD choosing the steps (157 atoms): 22,769 s on 32 vCPUs (Intel Xeon).", "search for the lowest product with the learned potential PET-MAD and D3(BJ) (157 atoms): 780 s on 16 vCPUs (AMD EPYC).", "rev-vdW-DF2 single point in VASP, after a rough start in RPBE, 6 runs (144 to 157 atoms): 342 to 641 s each on 16 vCPUs (AMD EPYC, Intel Xeon).", "RPBE single point in VASP, after a rough start in RPBE, 6 runs (144 to 157 atoms): 321 to 422 s each on 16 vCPUs (AMD EPYC, Intel Xeon).", "HSE06-D3(BJ) single point in VASP, after a rough start in RPBE, 6 runs (144 to 157 atoms): 852 to 2,946 s each on 32 vCPUs (AMD EPYC, Intel Xeon).", "rev-vdW-DF2 single point of a molecule in VASP, after a rough start in RPBE, 2 runs (5 to 13 atoms): 31 to 94 s each on 8 vCPUs (Intel Xeon).", "RPBE single point of a molecule in VASP, after a rough start in RPBE, 2 runs (5 to 13 atoms): 19 to 39 s each on 8 vCPUs (AMD EPYC, Intel Xeon).", "HSE06-D3(BJ) single point of a molecule in VASP, after a rough start in RPBE, 2 runs (5 to 13 atoms): 26 to 58 s each on 8 vCPUs (Intel Xeon).", "r²SCAN+rVV10 force constants by finite differences in VASP, 5 runs (144 to 157 atoms): 8,086 to 19,972 s each on 32 vCPUs (AMD EPYC, Intel Xeon).", "r²SCAN+rVV10 force constants by finite differences in VASP, 2 runs (5 to 13 atoms): 699 to 2,768 s each on 8 vCPUs (AMD EPYC)."]}